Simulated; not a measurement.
{"material": "amorphous P₀.₉Si₀.₁O₂.₄₅ on Si", "family": "amorphous insulators on silicon, germanium and other cubic channels", "design": {"channel": "Si", "host": "P", "guest": "Si", "share": 0.1, "nitrogen": 0}, "what": "one cell of amorphous P₀.₉Si₀.₁O₂.₄₅", "formula": "O76P28Si3", "method": "Quenched from the melt with the learned potential PET-MAD, which also gave the vibrations, and relaxed with its cell in r²SCAN (our DFT code). The gap with vibrations is from one snapshot, so its difference from the gap at rest is noisy. A gap is at Γ. It passes over one filled level for every 20 anions, and up to as many empty ones that are spread over fewer than ten atoms. The optical permittivity is from r²SCAN in VASP.", "check_against_measurements": {"summary": "This method failed its check, against internal photoemission from one group on 12 channels and photoemission from seven groups on silicon. Between channels, a change in the insulator's conduction edge over the channel's valence edge was 0.68 eV off (root mean square), where 0.5 was allowed and predicting no change gives 0.70. A change of insulator was 0.69 eV off for electrons, against 0.64, and 0.87 for holes, against 0.92. Without silica, both were about twice as far off as predicting no change. Against internal photoemission, the conduction edges of insulators other than silica lay 0.5 eV too low on silicon, on average, and 0.5 eV too high on germanium. Barriers for holes were 0.7 eV too high on average, and Al₂O₃'s and HfO₂'s on silicon 0.9 to 2.3 eV too high. Nine of the alloy channels weren't compared, SiGe among them. The channel's gap, which the barrier for electrons subtracts, is unchecked, as are the density, the permittivity and the bonds.", "properties": {}}, "caveats": ["By our own rule, a cell is partly crystallised if its cations' strongest Bragg peak is over half a perfect crystal's. Glassy ones have 0.15 to 0.4 of it, and some lie between.", "The hybrid's gaps of these glasses can miss those of real films by about 2 eV either way. Silica's is 9.9 eV against a measured 8.9 (Afanas'ev and Stesmans, 2000)."], "quench_ps": 13.8, "partly_crystallised": false, "density_g_cm3": 1.868, "optical_permittivity_zz": 1.932, "gap_ev": {"r2scan": 5.545, "hse06": 6.692, "dielectric_dependent_pbe0": 10.352, "dielectric_dependent_pbe0_with_vibrations": 9.866}, "cations": {"P": {"anions_around": 4.0, "median_bond_angstrom": 1.579}, "Si": {"anions_around": 4.667, "median_bond_angstrom": 1.69}}, "largest_force_left_ev_angstrom": 1.083, "structure_from_learned_potential": {"lattice_angstrom": [[13.367, 0.0, 0.0], [0.0, 13.367, 0.0], [0.0, 0.0, 13.367]], "sites_fractional": [["O", 0.641, 0.0735, 0.7808], ["P", 0.5284, 0.7868, 0.3082], ["Si", 0.4665, 0.1607, 0.3483], ["O", 0.4458, 0.7396, 0.2335], ["P", 0.4226, 0.2893, 0.7117], ["O", 0.3469, 0.1946, 0.7615], ["P", 0.9889, 0.8416, 0.7728], ["O", 0.1644, 0.6724, 0.1594], ["O", 0.8178, 0.1271, 0.7108], ["O", 0.2689, 0.7658, 0.029], ["O", 0.6821, 0.5985, 0.7684], ["P", 0.6965, 0.6398, 0.6597], ["O", 0.1975, 0.6504, 0.6054], ["O", 0.4231, 0.6662, 0.728], ["O", 0.1209, 0.5667, 0.7614], ["O", 0.7718, 0.5191, 0.3406], ["O", 0.5526, 0.2407, 0.3675], ["O", 0.6365, 0.1346, 0.6232], ["P", 0.2482, 0.98, 0.3248], ["P", 0.2436, 0.6627, 0.0878], ["P", 0.5646, 0.1339, 0.715], ["P", 0.0883, 0.9854, 0.7915], ["O", 0.939, 0.7077, 0.5809], ["O", 0.3535, 0.4431, 0.9997], ["O", 0.3628, 0.9563, 0.2981], ["O", 0.8133, 0.8458, 0.5336], ["O", 0.7089, 0.1686, 0.4274], ["P", 0.2527, 0.2033, 0.3202], ["P", 0.6391, 0.6543, 0.8699], ["O", 0.011, 0.4818, 0.8961], ["O", 0.7712, 0.7336, 0.6772], ["O", 0.4704, 0.804, 0.4096], ["O", 0.6508, 0.4441, 0.2012], ["O", 0.251, 0.1905, 0.4394], ["O", 0.5071, 0.5687, 0.197], ["O", 0.6206, 0.7316, 0.3154], ["P", 0.4274, 0.6338, 0.8376], ["O", 0.4292, 0.6576, 0.5248], ["P", 0.7268, 0.0745, 0.688], ["P", 0.8232, 0.1235, 0.405], ["O", 0.4324, 0.8163, 0.5908], ["O", 0.8985, 0.1878, 0.4513], ["O", 0.6031, 0.7545, 0.8413], ["O", 0.5752, 0.4733, 0.349], ["P", 0.6917, 0.4513, 0.3171], ["P", 0.2987, 0.7845, 0.917], ["O", 0.9853, 0.946, 0.8392], ["O", 0.3683, 0.213, 0.2984], ["O", 0.5314, 0.2331, 0.7584], ["O", 0.4038, 0.727, 0.9066], ["P", 0.8624, 0.7753, 0.615], ["O", 0.1776, 0.906, 0.2918], ["O", 0.5969, 0.7006, 0.6353], ["O", 0.7266, 0.5696, 0.5838], ["O", 0.4341, 0.9758, 0.1207], ["O", 0.0777, 0.4863, 0.5968], ["O", 0.3359, 0.5631, 0.8482], ["O", 0.6325, 0.3181, 0.5228], ["O", 0.5045, 0.0747, 0.2707], ["O", 0.5341, 0.8958, 0.2641], ["P", 0.3538, 0.0938, 0.7093], ["O", 0.4286, 0.107, 0.4522], ["O", 0.225, 0.5886, 0.9958], ["P", 0.4087, 0.6267, 0.2284], ["P", 0.5361, 0.4582, 0.2347], ["P", 0.7425, 0.9403, 0.5218], ["O", 0.6467, 0.9211, 0.4751], ["O", 0.314, 0.0081, 0.7747], ["O", 0.2605, 0.9981, 0.4418], ["O", 0.4619, 0.3831, 0.2121], ["O", 0.3017, 0.0855, 0.9511], ["O", 0.2001, 0.4456, 0.8827], ["P", 0.2792, 0.998, 0.8929], ["Si", 0.4788, 0.7073, 0.6267], ["P", 0.1356, 0.3878, 0.6398], ["O", 0.2876, 0.7836, 0.4582], ["O", 0.2286, 0.0901, 0.2821], ["O", 0.2276, 0.7604, 0.8391], ["O", 0.1027, 0.0834, 0.7482], ["O", 0.7244, 0.9677, 0.6441], ["O", 0.9036, 0.8595, 0.6934], ["O", 0.6901, 0.6178, 0.9579], ["O", 0.0902, 0.3804, 0.7511], ["O", 0.8112, 0.0261, 0.4911], ["O", 0.3351, 0.8981, 0.9221], ["P", 0.2855, 0.5014, 0.9404], ["P", 0.1613, 0.559, 0.6483], ["P", 0.6511, 0.2694, 0.4275], ["O", 0.4698, 0.0667, 0.6953], ["O", 0.1675, 0.9629, 0.8804], ["O", 0.3035, 0.0839, 0.609], ["O", 0.1447, 0.2939, 0.5887], ["O", 0.5224, 0.5842, 0.8697], ["O", 0.2329, 0.4597, 0.657], ["O", 0.7087, 0.3372, 0.3472], ["P", 0.0945, 0.4714, 0.8296], ["P", 0.4558, 0.9777, 0.2267], ["O", 0.4226, 0.2636, 0.6052], ["O", 0.8204, 0.079, 0.3053], ["P", 0.3897, 0.7655, 0.4877], ["O", 0.3519, 0.6303, 0.1227], ["Si", 0.3135, 0.0982, 0.4866], ["O", 0.4072, 0.3792, 0.7694], ["O", 0.9908, 0.7468, 0.8239], ["O", 0.0907, 0.8872, 0.7217], ["O", 0.3544, 0.5905, 0.3145], ["O", 0.1883, 0.2782, 0.2784]]}, "structure_after_r2scan": {"lattice_angstrom": [[13.219, -0.467, -0.144], [-0.467, 12.237, 0.752], [-0.144, 0.752, 11.975]], "sites_fractional": [["O", 0.6389, 0.0754, 0.7918], ["P", 0.5313, 0.8155, 0.3024], ["Si", 0.5064, 0.1687, 0.3296], ["O", 0.4422, 0.7407, 0.248], ["P", 0.4316, 0.3123, 0.7079], ["O", 0.3358, 0.2094, 0.7468], ["P", 0.9547, 0.825, 0.7738], ["O", 0.1745, 0.5876, 0.2603], ["O", 0.8062, 0.1925, 0.7045], ["O", 0.2285, 0.7174, 0.0886], ["O", 0.6539, 0.5799, 0.8329], ["P", 0.6687, 0.5789, 0.7001], ["O", 0.0746, 0.6693, 0.6559], ["O", 0.3936, 0.6756, 0.7514], ["O", 0.0595, 0.5087, 0.8172], ["O", 0.7465, 0.5285, 0.4464], ["O", 0.617, 0.2236, 0.3619], ["O", 0.6145, 0.1786, 0.6142], ["P", 0.2663, 0.0256, 0.2325], ["P", 0.2334, 0.5967, 0.1604], ["P", 0.5615, 0.1409, 0.734], ["P", 0.0559, 0.9886, 0.783], ["O", 0.8779, 0.7096, 0.5157], ["O", 0.3485, 0.3871, 0.0414], ["O", 0.3734, 0.9823, 0.1993], ["O", 0.7356, 0.8397, 0.5418], ["O", 0.7867, 0.1682, 0.3053], ["P", 0.3101, 0.25, 0.2937], ["P", 0.5999, 0.6682, 0.8908], ["O", 0.9905, 0.3343, 0.9439], ["O", 0.7532, 0.68, 0.6821], ["O", 0.4689, 0.8687, 0.392], ["O", 0.7196, 0.5311, 0.2257], ["O", 0.2887, 0.1852, 0.4111], ["O", 0.534, 0.5897, 0.193], ["O", 0.6176, 0.7565, 0.3444], ["P", 0.3882, 0.6343, 0.8755], ["O", 0.4129, 0.7231, 0.5534], ["P", 0.7322, 0.1462, 0.6302], ["P", 0.8707, 0.0571, 0.3159], ["O", 0.5234, 0.8564, 0.6094], ["O", 0.9716, 0.1117, 0.3244], ["O", 0.5656, 0.7532, 0.7931], ["O", 0.5956, 0.4359, 0.3292], ["P", 0.714, 0.4705, 0.3537], ["P", 0.2514, 0.7686, 0.9649], ["O", 0.9464, 0.9405, 0.8283], ["O", 0.4308, 0.2652, 0.2895], ["O", 0.5225, 0.2417, 0.781], ["O", 0.3638, 0.7299, 0.9447], ["P", 0.8184, 0.7584, 0.5921], ["O", 0.1833, 0.9751, 0.1719], ["O", 0.5709, 0.6281, 0.6424], ["O", 0.6927, 0.4724, 0.6738], ["O", 0.4913, 0.0335, 0.031], ["O", 0.0234, 0.46, 0.621], ["O", 0.3014, 0.545, 0.8931], ["O", 0.7617, 0.2009, 0.5041], ["O", 0.5276, 0.1088, 0.2195], ["O", 0.5444, 0.9125, 0.2061], ["P", 0.3431, 0.0976, 0.7068], ["O", 0.4532, 0.088, 0.4302], ["O", 0.2032, 0.5164, 0.0684], ["P", 0.4369, 0.6097, 0.2616], ["P", 0.6032, 0.4891, 0.1982], ["P", 0.7336, 0.9664, 0.4983], ["O", 0.6452, 0.994, 0.4281], ["O", 0.2884, 0.0059, 0.7918], ["O", 0.2688, 0.9948, 0.3627], ["O", 0.5858, 0.4231, 0.1074], ["O", 0.2694, 0.1037, 0.9673], ["O", 0.1809, 0.3856, 0.9293], ["P", 0.2407, 0.0058, 0.9162], ["Si", 0.4985, 0.7238, 0.6719], ["P", 0.1196, 0.3831, 0.6419], ["O", 0.356, 0.9239, 0.53], ["O", 0.285, 0.1556, 0.2106], ["O", 0.1795, 0.7428, 0.8777], ["O", 0.0769, 0.0943, 0.7175], ["O", 0.7329, 0.0178, 0.6157], ["O", 0.8792, 0.8392, 0.67], ["O", 0.6478, 0.7039, 0.9905], ["O", 0.0951, 0.3217, 0.7659], ["O", 0.8394, 0.0041, 0.4496], ["O", 0.28, 0.8935, 0.978], ["P", 0.2655, 0.4468, 0.9932], ["P", 0.0833, 0.5535, 0.6875], ["P", 0.7322, 0.2313, 0.38], ["O", 0.4572, 0.0678, 0.7102], ["O", 0.1255, 0.9719, 0.8949], ["O", 0.2981, 0.0828, 0.5931], ["O", 0.1524, 0.3156, 0.5625], ["O", 0.4895, 0.5956, 0.9238], ["O", 0.1871, 0.4942, 0.6709], ["O", 0.7664, 0.3562, 0.3495], ["P", 0.07, 0.3831, 0.8707], ["P", 0.4832, 0.0157, 0.1519], ["O", 0.4464, 0.3018, 0.5893], ["O", 0.8231, 0.9848, 0.2394], ["P", 0.4365, 0.8467, 0.5177], ["O", 0.3525, 0.5872, 0.1679], ["Si", 0.3318, 0.0613, 0.4609], ["O", 0.4116, 0.4058, 0.7655], ["O", 0.9437, 0.7221, 0.8461], ["O", 0.0634, 0.8779, 0.7242], ["O", 0.4223, 0.5518, 0.3727], ["O", 0.2596, 0.3497, 0.2612]]}, "run_times": ["r²SCAN and HSE06 on the channel's crystal in our DFT code (8 atoms): 26 s on 16 vCPUs (Intel Xeon).", "melt, quench and vibrations of the glass with PET-MAD, 6 runs (107 atoms): 1,215 to 2,774 s each on 4 vCPUs (AMD EPYC, Intel Xeon).", "r²SCAN relaxation of the glass in our DFT code, 6 runs (107 atoms): 667 to 1,378 s each on 16 vCPUs (AMD EPYC, Intel Xeon).", "levels of the glass in our DFT code, once with HSE06 and twice with dielectric-dependent PBE0, 6 runs (107 atoms): 243 to 469 s each on 16 vCPUs (AMD EPYC, Intel Xeon).", "melt and quench of the insulator on the channel with PET-MAD, 10 runs (228 atoms): 528 to 1,552 s each on 16 vCPUs (AMD EPYC, Intel Xeon).", "r²SCAN relaxation of the stack in our DFT code, 10 runs (228 atoms): 185 to 656 s each on 16 vCPUs (AMD EPYC, Intel Xeon)."]}